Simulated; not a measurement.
{"formula": "Ca2Pd3O8", "space_group": "C2/m", "property": "dielectric response", "method": {"name": "r²SCAN perturbation theory, at 0 K", "program": "dft", "known_error": "In our tests against measurements, in r²SCAN, electronic permittivities over 5, in transition metals' compounds, were typically 16% too high (12 crystals), and static ones under 20 in those compounds were 13% off (10, mostly measured at room temperature)."}, "notes": ["In our tests on crystals that have gaps under 1.5 eV and no Pb or Bi, the electronic permittivity was up to 40% off.", "The indices and the reflectance, at normal incidence, hold well below the gap and above the vibrations, and the polarisability is by Clausius and Mossotti's relation. A single permittivity is a mean over directions, and the single index and the reflectance follow from the mean electronic permittivity. The principal indices are listed lowest first, and the birefringence is their spread.", "Tensors have x along a and y in the plane of a and b, and a Born tensor is that of the atom at its site's listed position, with a row for each direction of the field. An element's sites are numbered in the structure's order.", "The listed frequencies are harmonic, at Γ and transverse, with each degenerate set given once. Stability away from Γ wasn't calculated.", "The remaining notes are on the crystal's structure and ground state.", "In our tests on compounds of Rh, Ir, Pd, Pt or Au with oxygen or a halogen, the gap in r²SCAN was typically 30 to 50% narrower than HSE06's, which may itself be too wide."], "caution": "Some of these results are doubtful; see the notes after them.", "values": {"static_permittivity": 10.6, "electronic_permittivity": 6.23, "ionic_permittivity": 4.39, "refractive_index": 2.5, "principal_refractive_indices": [2.08, 2.66, 2.701], "birefringence": 0.621, "reflectance_below_the_gap": 0.183, "electronic_polarisability_Å3_per_formula_unit": 25.1, "static_permittivity_tensor": [[8.73, 0, -0.62], [0, 11.9, 0], [-0.62, 0, 11.2]], "electronic_permittivity_tensor": [[4.62, 0, -0.85], [0, 7.29, 0], [-0.85, 0, 6.79]], "born_charges_e": [{"site": "Ca", "mean": 2.69, "tensor": [[3.36, 0, 0.4], [0, 2.28, 0], [0.58, 0, 2.43]]}, {"site": "Pd1", "mean": 2.91, "tensor": [[2.2, 0, -1.6], [0, 2.54, 0], [-2.14, 0, 3.98]]}, {"site": "Pd2", "mean": 3.12, "tensor": [[1.01, 0, -0.55], [0, 4.8, 0], [-0.14, 0, 3.54]]}, {"site": "O1", "mean": -1.95, "tensor": [[-0.98, 0, 0.35], [0, -2.67, 0], [0, 0, -2.21]]}, {"site": "O2", "mean": -1.66, "tensor": [[-1.49, 0, 0.54], [0, -2.68, 0], [0.53, 0, -0.81]]}, {"site": "O3", "mean": -1.83, "tensor": [[-1.5, -0.66, 0.03], [-0.74, -1.51, 0.04], [0.04, 0.37, -2.47]]}], "infrared_active_frequencies_cm-1": [163, 182, 207, 245, 248, 268, 340, 342, 404, 477, 477, 507, 531, 549, 562, 585, 587, 612], "permittivity_that_each_adds": [0.1, 0.23, 0.32, 0.91, 0.2, 0.14, 0.01, 0.03, 0.06, 0.38, 0.0, 0.54, 0.48, 0.38, 0.14, 0.1, 0.17, 0.19], "other_optical_frequencies_cm-1": [165, 200, 217, 221, 240, 257, 302, 329, 384, 432, 478, 518, 523, 528, 554, 568, 600, 638], "highest_polar_longitudinal_frequency_cm-1": 666}, "structure": {"cell": {"a": 11.07, "b": 6.129, "c": 5.191, "beta": 109.93}, "sites": [["Ca", "4i", 0.2791, 0, 0.8422], ["Pd", "2a", 0, 0, 0], ["Pd", "4h", 0, 0.2538, 0.5], ["O", "4i", 0.099, 0, 0.4069], ["O", "4i", 0.3964, 0, 0.5549], ["O", "8j", 0.1078, 0.2234, 0.8958]], "relaxed_in": "r²SCAN", "starting_structure": "a calculated one from the Open Quantum Materials Database"}, "ground_state": {"method": "r²SCAN", "program": "dft", "energy_above_hull_meV_per_atom": 5, "magnetic_order": "none"}, "notes_on_the_results": {"notes": ["The k-mesh may be coarse for the vibrations. It wasn't refined further, since a small error in their forces would change the static permittivity by under 4%.", "The least direct gap is only 1.49 eV in r²SCAN, whose gaps are usually too narrow, so the electronic permittivity and the figures that grow with it may be too large. In our tests r²SCAN's ε∞ was 7% above measurement in GaAs, but 29% in Cu₂O, whose band edge has d states.", "Of the 4.39 that the ions add to the mean permittivity, 0.91 comes from the vibration at 245 cm⁻¹ (kinetic energy 65% Ca, 24% Pd and 11% O), 0.54 from that at 507 cm⁻¹ (83% O and 17% Pd) and 0.48 from that at 531 cm⁻¹ (80% O and 19% Pd). The lowest vibration that adds 0.1 or more is at 163 cm⁻¹ (45% Pd, 44% O and 10% Ca), and adds 0.10. The polar vibrations' mean frequency, weighted by what each adds and taken over inverse squares, is 303 cm⁻¹.", "The lowest optical vibration's kinetic energy is 45% Pd, 44% O and 10% Ca, and the highest one's 97% O.", "The structure's symmetry forbids piezoelectricity.", "The remaining notes are on the crystal's structure and ground state.", "The crystal lies 5 meV per atom above another structure of this formula, one built by analogy with a form of Ca₂Pt₃O₈, in space group R-3m."]}, "run_times": {"this_property": ["r²SCAN DFPT Γ-point phonons, permittivity and Born charges with their ground state (13 atoms, 135 k-points, further k-points of its own for the field's response): 26 s on 16 vCPUs (AMD EPYC)."]}}